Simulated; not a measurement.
{"formula": "Ca2BN2Cl", "space_group": "Pnma", "property": "effective masses", "method": {"name": "r²SCAN without spin–orbit coupling or phonons, as the bare bands' conductivity masses, averaged over each edge's carriers at 300 K", "program": "The DFT code and BoltzTraP2 26.3.1", "known_error": "We have no test on bands as narrow as its holes', whose masses depend strongly on the functional, and whose real carriers often hop as small polarons, while in our tests the electrons' masses of 12 semiconductors were 8% off HSE06's."}, "notes": ["A carrier's mass is the harmonic mean over directions.", "The distance to the next band is the least at one k-point, among the states within 0.1 eV of the edge.", "Coordinates of k are in the reciprocal axes of the conventional cell.", "The remaining notes are on the crystal's structure and ground state.", "The gap in r²SCAN is typically 20 to 30% too narrow, by our tests."], "structure": {"cell": {"a": 11.639, "b": 3.889, "c": 8.989}, "sites": [["Ca", "4c", 0.0898, 0.25, 0.1091], ["Ca", "4c", 0.17, 0.25, 0.5502], ["B", "4c", 0.3346, 0.25, 0.3185], ["N", "4c", 0.2871, 0.25, 0.1837], ["N", "4c", 0.3775, 0.25, 0.4575], ["Cl", "4c", 0.4387, 0.25, 0.8471]], "relaxed_in": "r²SCAN", "starting_structure": "a measured one from the Crystallography Open Database"}, "values": {"electron_mass_mₑ": 0.46, "electron_masses_by_direction_mₑ": {"along b": 0.4, "along a": 0.47, "along c": 0.56}, "electron_density_of_states_mass_mₑ": 0.46, "effective_density_of_conduction_states_at_300_K_per_cm3": 7.8e+18, "conduction_bottom_at": "Γ", "distance_to_the_next_conduction_band_eV": 0.33, "hole_mass_mₑ": 3.1, "hole_masses_by_direction_mₑ": {"along a": 1.6, "along c": 5.7, "along b": 6.9}, "hole_density_of_states_mass_mₑ": 5.9, "effective_density_of_valence_states_at_300_K_per_cm3": 3.6e+20, "valence_top_at": "zone-boundary point k = (0, 0.5, 0.5)", "distance_to_the_next_valence_band_eV": 0.0}, "ground_state": {"method": "r²SCAN", "program": "dft", "energy_above_hull_meV_per_atom": 0, "magnetic_order": "none"}, "notes_on_the_results": {"notes": ["Two bands meet at the valence top."]}, "run_times": {"this_property": ["r²SCAN single point with band energies, 6 runs (24 atoms, 24 k-points): from 10 s (bands at 36 k-points) to 55 s (bands at 320 k-points) on 16 vCPUs (AMD EPYC), summing to 3.2 min.", "r²SCAN single point with band energies (24 atoms, 24 k-points, bands at 1 k-point): 14 s on 4 vCPUs (AMD EPYC).", "BoltzTraP2, band interpolation and Boltzmann transport (24 atoms, 9 bands, 527 irreducible k-points): 12 s on 4 vCPUs (AMD EPYC).", "Together these used 53 vCPU-minutes."]}}